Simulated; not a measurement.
{"formula": "TiPd2Au6", "space_group": "C2/m", "property": "electric field gradients and quadrupole couplings", "method": {"name": "r²SCAN", "program": "our DFT code", "known_error": "These runs use's own PAW data, which differ from the ground state's."}, "notes": ["The gradients are for atoms at rest. Vzz is the tensor's principal value of largest size. A coupling is the size of eQVzz/h, for the isotope's tabulated quadrupole moment Q (Stone, IAEA, INDC(NDS)-0833, 2021). A site's number counts its element's sites in the structure's order.", "Spin–orbit coupling is left out, which can move the gradients at and beside Au. In our tests it moved some heavy elements' by next to nothing, and Bi's in Bi₂Se₃ by over half."], "caution": "Some of these results are doubtful; see the notes after them.", "structure": {"cell": {"a": 12.395, "b": 3.923, "c": 6.504, "beta": 108.63}, "sites": [["Ti", "2a", 0, 0, 0], ["Pd", "4i", 0.4496, 0, 0.6818], ["Au", "4i", 0.1084, 0, 0.6711], ["Au", "4i", 0.219, 0, 0.334], ["Au", "4i", 0.3387, 0, 0.9941]], "relaxed_in": "r²SCAN", "starting_structure": "a calculated one from the Alexandria database"}, "values": {"sites": {"Ti": {"Vzz_1e21_V_per_m2": 1.28, "asymmetry": 0.58, "isotope": "49Ti", "quadrupole_coupling_size_MHz": 7.65, "highest_NQR_line_MHz": 1.58}, "Pd": {"Vzz_1e21_V_per_m2": -4.44, "asymmetry": 0.03, "isotope": "105Pd", "quadrupole_coupling_size_MHz": 70.8, "highest_NQR_line_MHz": 21.2}, "Au1": {"Vzz_1e21_V_per_m2": 5.12, "asymmetry": 0.28, "Vzz_axis": "along its bonds to Au and Ti", "isotope": "197Au", "quadrupole_coupling_size_MHz": 67.7, "highest_NQR_line_MHz": 34.3}, "Au2": {"Vzz_1e21_V_per_m2": 4.09, "asymmetry": 0.9, "Vzz_axis": "along its bonds to Pd and Ti", "isotope": "197Au", "quadrupole_coupling_size_MHz": 54.0, "highest_NQR_line_MHz": 30.4}, "Au3": {"Vzz_1e21_V_per_m2": -13.4, "asymmetry": 0.38, "Vzz_axis": "at 45° to its shortest bond (to Pd)", "isotope": "197Au", "quadrupole_coupling_size_MHz": 177, "highest_NQR_line_MHz": 90.5}}}, "ground_state": {"method": "r²SCAN", "program": "our DFT code", "energy_above_hull_meV_per_atom": 9, "magnetic_order": "none"}, "notes_on_the_results": {"notes": ["By Löwdin's projections in our DFT code, Au1's d orbitals hold 9.73 electrons, and dxy + dx²−y² − (dxz + dyz)/2 − dz² is +0.04, with z along the axis of Vzz; Au2's d orbitals hold 9.72 electrons, and dxy + dx²−y² − (dxz + dyz)/2 − dz² is +0.04, with z along the axis of Vzz; Au3's d orbitals hold 9.70 electrons, and dxy + dx²−y² − (dxz + dyz)/2 − dz² is −0.03, with z along the axis of Vzz. These counts move charge from anions to cations, so they compare only between sites with like neighbours, and to about 0.03 electron. A positive imbalance makes Vzz more positive, but uneven p orbitals, which aren't counted, often outweigh it.", "The gradient at Pd is what is left of large parts that cancel. In our repeats of gradients over 0.3 × 10²¹ V/m² that passed our other checks, our DFT code's and VASP's sizes differed by over a quarter at 3 of 36 sites of Pd.", "The gradient at Au1, Au2 and Au3 is less sure than the known error says. Those of linear gold(I) were 11 to 38% too small, and those of square-planar gold(III) up to 1.9 mm/s off, most of all where the measured one is near zero.", "At Ti and Pd, a coarser mesh of k-points may change the gradient by up to a quarter, or by 0.04 × 10²¹ V/m² where it is small.", "Where the asymmetry is near 1, Vzz's sign and axis say little."]}, "run_times": {"this_property": ["Our DFT code, r²SCAN single point with electric field gradients (9 atoms, 3,087 k-points): 41 s on 16 vCPUs (Intel Xeon).", "Our DFT code, r²SCAN single point with electric field gradients on a coarser k-mesh as a check (9 atoms, 1,280 k-points): 2.5 min on 4 vCPUs (Intel Xeon).", "Our DFT code, r²SCAN single point (9 atoms, 640 k-points): 21 s on 16 vCPUs (AMD EPYC).", "Together these used 27 vCPU-minutes."]}}